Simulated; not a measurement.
{"formula": "Ca2Pt3AuGa4", "space_group": "P-4m2", "property": "Bader charges", "method": {"name": "r²SCAN, with Bader's analysis of the density", "program": "our DFT code", "known_error": "In our tests on over 100 crystals, our DFT code's and VASP's mean charges of an element differed by 0.01 e in the median, and by about 0.3 e at most, in perchlorates, where our DFT code's match a calculation with all the electrons."}, "notes": ["Sites are numbered by element in the order of the structure's list, and are given only where an element's atoms differ by 0.05 e or more.", "A Bader charge is not an oxidation state: in a salt it's usually smaller, and in an alloy it also counts how the atoms share the space.", "Our own script averages the atoms' charges, and gives any maximum of the density on a bond between two like atoms of a non-metal or metalloid to those atoms.", "Electrons between the atoms, as in an electride, count as an atom's unless the density has a maximum there.", "The values leave out spin–orbit coupling."], "structure": {"cell": {"a": 4.331, "c": 10.235}, "sites": [["Ca", "2g", 0, 0.5, 0.2511], ["Pt", "1a", 0, 0, 0], ["Pt", "2g", 0, 0.5, 0.629], ["Au", "1b", 0.5, 0.5, 0], ["Ga", "1c", 0.5, 0.5, 0.5], ["Ga", "1d", 0, 0, 0.5], ["Ga", "2g", 0, 0.5, 0.8684]], "relaxed_in": "r²SCAN", "starting_structure": "a calculated one from the Alexandria database"}, "values": {"mean_charges_e": {"Ca": 1.47, "Pt": -1.36, "Au": -0.82, "Ga": 0.49}, "charges_of_unlike_sites_e": {"Pt1": -1.04, "Pt2": -1.52}, "mean_basin_volumes_Å3": {"Ca": 13.9, "Pt": 26.9, "Au": 23.8, "Ga": 15.0}}, "ground_state": {"method": "r²SCAN", "program": "our DFT code", "energy_above_hull_meV_per_atom": 16, "magnetic_order": "none"}, "run_times": {"this_property": ["Our DFT code, r²SCAN single point with Bader charges (10 atoms, 486 k-points): 47 s on 4 vCPUs (AMD EPYC)."]}}